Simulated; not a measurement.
{"series": "Responses to fields and strains: Fluorite oxides with 2 Na on cation sites and 3 anion vacancies, in a cell of 32 formula units, stress-free", "what_changes": "the host", "about": "These values are gathered from the members' own records, and the series may have further members that aren't given here. A pair of members is compared in the methods that have both. The methods disagree on it if two put it in opposite orders, each by more than any stated margin, and it's otherwise too close to tell if one is within that margin. Signs are counted likewise. A percentage is null where the mean size is within the margin. Agreement between methods doesn't show that they're right.", "quantities": [{"quantity": "the polar phase's mean static permittivity", "methods_and_checks": ["DFT, for one domain at 0 K, from structures that the learned potential PET-MAD proposed. Each functional has its own relaxations. Against measurements, the static permittivity of stress-free cells in r²SCAN+rVV10 had errors of −31 to +145% (8 values) in HfO2 and its alloys and −11 to +27% (6 values) in ZrO2 and its alloys."], "members": [{"member": "Hf0.5Zr0.5O2", "note": "Its own record lists a doubt. The polar phase's ions don't respond linearly to fields of ±1 MV/cm in r²SCAN+rVV10, so its linear values may hold only for much smaller ones.", "r²SCAN+rVV10": 27.1, "r²SCAN": 27.0, "PBEsol": 27.0, "HSE06": 26.3}, {"member": "HfO2", "note": "In LDA and HSE06 the polar cell lies 25% of the way from the pure phase to the tetragonal phase, so its piezoelectric constants can be far from an undistorted one's.", "r²SCAN+rVV10": 24.1, "r²SCAN": 24.2, "PBEsol": 25.0, "LDA": 27.5, "HSE06": 23.6}, {"member": "ZrO2", "r²SCAN+rVV10": 25.1, "r²SCAN": 25.7, "PBEsol": 26.3, "LDA": 25.9, "HSE06": 24.9}], "agreement": {"margin": 0.3, "all methods": {"on_each_member's_sign": {"agree": 3, "disagree": 0}, "on_each_pair's_order": {"agree": 2, "disagree": 1}}, "r²SCAN against r²SCAN+rVV10": {"on_each_member's_sign": {"agree": 3, "disagree": 0}, "on_each_pair's_order": {"agree": 3, "disagree": 0}, "mean_difference": 0.2, "mean_absolute_difference_as_percent_of_the_mean_size": 1.0, "mean_absolute_difference_in_changes_between_members_as_percent_of_their_mean_size": 23.3}, "PBEsol against r²SCAN+rVV10": {"on_each_member's_sign": {"agree": 3, "disagree": 0}, "on_each_pair's_order": {"agree": 3, "disagree": 0}, "mean_difference": 0.667, "mean_absolute_difference_as_percent_of_the_mean_size": 2.9, "mean_absolute_difference_in_changes_between_members_as_percent_of_their_mean_size": 43.3}, "HSE06 against r²SCAN+rVV10": {"on_each_member's_sign": {"agree": 3, "disagree": 0}, "on_each_pair's_order": {"agree": 3, "disagree": 0}, "mean_difference": -0.5, "mean_absolute_difference_as_percent_of_the_mean_size": 2.0, "mean_absolute_difference_in_changes_between_members_as_percent_of_their_mean_size": 20.0}, "LDA against r²SCAN+rVV10": {"on_each_member's_sign": {"agree": 2, "disagree": 0}, "on_each_pair's_order": {"agree": 0, "disagree": 1}, "mean_difference": 2.1, "mean_absolute_difference_as_percent_of_the_mean_size": 8.5, "mean_absolute_difference_in_changes_between_members_as_percent_of_their_mean_size": 260.0}}}, {"quantity": "the polar phase's e33, in C/m²", "methods_and_checks": ["DFT, for one domain at 0 K, from structures that the learned potential PET-MAD proposed. Each functional has its own relaxations. Signs are for an axis along the polarisation, as counted from the fluorite structure. This quantity wasn't checked against measurements in HfO2 or ZrO2."], "members": [{"member": "Hf0.5Zr0.5O2", "note": "Its own record lists a doubt. The polar phase's ions don't respond linearly to fields of ±1 MV/cm in r²SCAN+rVV10, so its linear values may hold only for much smaller ones.", "r²SCAN": -0.47, "PBEsol": -0.66, "HSE06": -0.37}, {"member": "HfO2", "note": "In LDA and HSE06 the polar cell lies 25% of the way from the pure phase to the tetragonal phase, so its piezoelectric constants can be far from an undistorted one's.", "r²SCAN": -0.07, "LDA": 0.74, "HSE06": 0.0}, {"member": "ZrO2", "r²SCAN": -0.63, "PBEsol": -0.72, "LDA": -0.82, "HSE06": -0.55}]}, {"quantity": "the polar phase's d33 with its plane clamped, in pm/V", "methods_and_checks": ["DFT, for one domain at 0 K, from structures that the learned potential PET-MAD proposed. Each functional has its own relaxations. Signs are for an axis along the polarisation, as counted from the fluorite structure. This quantity wasn't checked against measurements in HfO2 or ZrO2."], "members": [{"member": "Hf0.5Zr0.5O2", "note": "Its own record lists a doubt. The polar phase's ions don't respond linearly to fields of ±1 MV/cm in r²SCAN+rVV10, so its linear values may hold only for much smaller ones.", "r²SCAN": -1.07, "PBEsol": -1.82, "HSE06": -0.71}, {"member": "HfO2", "note": "In LDA and HSE06 the polar cell lies 25% of the way from the pure phase to the tetragonal phase, so its piezoelectric constants can be far from an undistorted one's.", "r²SCAN": 0.05, "PBEsol": -0.04, "LDA": 2.09, "HSE06": 0.13}, {"member": "ZrO2", "r²SCAN": -1.81, "PBEsol": -2.15, "LDA": -2.31, "HSE06": -1.53}]}, {"quantity": "the tetragonal phase's mean static permittivity", "methods_and_checks": ["DFT, for one domain at 0 K, from structures that the learned potential PET-MAD proposed. Each functional has its own relaxations. Against measurements, the static permittivity of stress-free cells in r²SCAN+rVV10 had errors of −31 to +145% (8 values) in HfO2 and its alloys and −11 to +27% (6 values) in ZrO2 and its alloys."], "members": [{"member": "Hf0.5Zr0.5O2", "note": "In every method the tetragonal cell has distorted with the cell's own period, and only 27 to 59% of the Hf and Zr that could have eight bonds keep them. That can halve its permittivity. The tetragonal phase's ions don't respond linearly to fields of ±1 MV/cm in r²SCAN+rVV10, so its linear values may hold only for much smaller ones. The tetragonal phase's atoms moved further after its cell was relaxed, which leaves a stress of 0.6 GPa in r²SCAN.", "r²SCAN+rVV10": 32.1, "r²SCAN": 26.8, "PBEsol": 30.0, "LDA": 28.6, "HSE06": 28.0}, {"member": "HfO2", "note": "In every method the tetragonal cell has distorted with the cell's own period, and only 27 to 48% of the Hf and Zr that could have eight bonds keep them. That can halve its permittivity.", "r²SCAN+rVV10": 26.0, "r²SCAN": 27.9, "PBEsol": 27.3, "LDA": 26.0, "HSE06": 26.6}, {"member": "ZrO2", "note": "In r²SCAN and HSE06 the tetragonal cell has distorted with the cell's own period, and only 53 to 69% of the Hf and Zr that could have eight bonds keep them. That can halve its permittivity. The other methods are in a less distorted form.", "r²SCAN+rVV10": 34.6, "r²SCAN": 35.8, "PBEsol": 37.5, "LDA": 33.2, "HSE06": 31.8}], "agreement": {"margin": 0.3, "all methods": {"on_each_member's_sign": {"agree": 3, "disagree": 0}, "on_each_pair's_order": {"agree": 2, "disagree": 1}}, "r²SCAN against r²SCAN+rVV10": {"on_each_member's_sign": {"agree": 3, "disagree": 0}, "on_each_pair's_order": {"agree": 2, "disagree": 1}, "mean_difference": -0.733, "mean_absolute_difference_as_percent_of_the_mean_size": 9.1, "mean_absolute_difference_in_changes_between_members_as_percent_of_their_mean_size": 83.7}, "PBEsol against r²SCAN+rVV10": {"on_each_member's_sign": {"agree": 3, "disagree": 0}, "on_each_pair's_order": {"agree": 3, "disagree": 0}, "mean_difference": 0.7, "mean_absolute_difference_as_percent_of_the_mean_size": 6.8, "mean_absolute_difference_in_changes_between_members_as_percent_of_their_mean_size": 58.1}, "LDA against r²SCAN+rVV10": {"on_each_member's_sign": {"agree": 3, "disagree": 0}, "on_each_pair's_order": {"agree": 3, "disagree": 0}, "mean_difference": -1.63, "mean_absolute_difference_as_percent_of_the_mean_size": 5.3, "mean_absolute_difference_in_changes_between_members_as_percent_of_their_mean_size": 40.7}, "HSE06 against r²SCAN+rVV10": {"on_each_member's_sign": {"agree": 3, "disagree": 0}, "on_each_pair's_order": {"agree": 3, "disagree": 0}, "mean_difference": -2.1, "mean_absolute_difference_as_percent_of_the_mean_size": 8.1, "mean_absolute_difference_in_changes_between_members_as_percent_of_their_mean_size": 54.7}}}, {"quantity": "the monoclinic phase's mean static permittivity", "methods_and_checks": ["DFT, for one domain at 0 K, from structures that the learned potential PET-MAD proposed. Each functional has its own relaxations. Against measurements, the static permittivity of stress-free cells in r²SCAN+rVV10 had errors of −31 to +145% (8 values) in HfO2 and its alloys and −11 to +27% (6 values) in ZrO2 and its alloys."], "members": [{"member": "Hf0.5Zr0.5O2", "r²SCAN+rVV10": 17.5, "r²SCAN": 18.0, "PBEsol": 18.5, "LDA": 17.4, "HSE06": 17.4}, {"member": "HfO2", "r²SCAN+rVV10": 16.4, "r²SCAN": 16.8, "PBEsol": 17.4, "LDA": 16.5, "HSE06": 16.3}, {"member": "ZrO2", "r²SCAN+rVV10": 18.8, "r²SCAN": 19.3, "PBEsol": 19.7, "LDA": 18.4, "HSE06": 18.7}], "agreement": {"margin": 0.2, "all methods": {"on_each_member's_sign": {"agree": 3, "disagree": 0}, "on_each_pair's_order": {"agree": 3, "disagree": 0}}, "r²SCAN against r²SCAN+rVV10": {"on_each_member's_sign": {"agree": 3, "disagree": 0}, "on_each_pair's_order": {"agree": 3, "disagree": 0}, "mean_difference": 0.467, "mean_absolute_difference_as_percent_of_the_mean_size": 2.7, "mean_absolute_difference_in_changes_between_members_as_percent_of_their_mean_size": 4.2}, "PBEsol against r²SCAN+rVV10": {"on_each_member's_sign": {"agree": 3, "disagree": 0}, "on_each_pair's_order": {"agree": 3, "disagree": 0}, "mean_difference": 0.967, "mean_absolute_difference_as_percent_of_the_mean_size": 5.5, "mean_absolute_difference_in_changes_between_members_as_percent_of_their_mean_size": 4.2}, "LDA against r²SCAN+rVV10": {"on_each_member's_sign": {"agree": 3, "disagree": 0}, "on_each_pair's_order": {"agree": 3, "disagree": 0}, "mean_difference": -0.133, "mean_absolute_difference_as_percent_of_the_mean_size": 1.1, "mean_absolute_difference_in_changes_between_members_as_percent_of_their_mean_size": 20.8}, "HSE06 against r²SCAN+rVV10": {"on_each_member's_sign": {"agree": 3, "disagree": 0}, "on_each_pair's_order": {"agree": 3, "disagree": 0}, "mean_difference": -0.1, "mean_absolute_difference_as_percent_of_the_mean_size": 0.6, "mean_absolute_difference_in_changes_between_members_as_percent_of_their_mean_size": 0.0}}}]}